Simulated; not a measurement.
{"material": "amorphous SiO₂/largely crystalline HfO₂ with an oxide layer of 50% P and 50% U", "family": "dipole layers between amorphous silica and largely crystalline hafnia", "design": {"dopant": "U", "codopant": "P", "share": 50}, "added_cations_1e14_per_cm2": {"P": 3.63, "U": 3.63}, "method": "Learned potentials made this structure. NEP89 quenched the two films, and PET-MAD relaxed them, and then, with every mass set to 25 u, melted the middle of the stack at 5000 K, held it at 3200 K for 4.5 ps, cooled it to 1400 K in 9 ps and then to 100 K, and relaxed it. r²SCAN at 500 eV (PAW, Γ point, dipole correction) then relaxed it for up to 12 steps, towards 0.12 eV/Å. Atoms tagged 0 stayed where the potentials put them, and those tagged 2 moved as one body. The undoped stacks' and crystalline oxides' values were calculated beforehand in the DFT code, with the same PAW files. A threshold shift is the vacuum step of a blank, which is the same stack with a layer of HfO₂, less this stack's. In trials with P alone, no chain of bonds joined the silica to the hafnia in 3 of 16 cells. The shift of such a cell is that of two separate faces with the oxide between them, and not of a bonded gate stack.", "check_against_measurements": "This method missed its check: for six elements, differences between mean shifts were 0.32 V off, where 0.25 was allowed and predicting no change gives 0.44. That supports a large change's direction, and not its size. The other quantities are unchecked. No measured shift was compared for P. No measured shift was compared for U.", "limits": "There is no silicon channel, gate metal or fixed charge, and the layer was put at the interface by hand. The potentials have no explicit long-range electrostatics. PET-MAD's energies favour large dipoles more than r²SCAN's do, so it probably exaggerates differences between layers. The slab's free faces can set its gap. The melt's height is fixed by an assumed volume for each oxide, which the added thickness mostly repeats.", "note": "This is one small glass. Its step scatters from glass to glass by 0.6 to 1.2 V, depending on the layer, so only the mean of many is a prediction. A state's shares are as the DFT code divides it among the atoms, and another division would give other shares.", "zero_of_the_shifts": "The blank only adds HfO₂ to HfO₂, which should shift nothing, yet its vacuum step lies 0.26 ± 0.05 V from that of the stack with no layer, for an unknown cause. So the zero of these shifts is unsure by about that much, and those from the blank were mostly more negative than the measured ones.", "threshold_shift_of_all_cells_V": {"mean": -0.467, "standard_error": 0.073, "cells": 119, "mean_from_the_stack_with_no_layer": -0.19}, "r2SCAN": {"vacuum_step_hafnia_less_silica_eV": -1.043, "slab_gap_eV": 1.574, "highest_filled_state_shares": {"O": 0.94, "Si": 0.0, "Hf": 0.05, "P": 0.0, "U": 0.01}, "lowest_empty_state_shares": {"O": 0.08, "Si": 0.0, "Hf": 0.0, "P": 0.0, "U": 0.92}, "threshold_shift_V": -0.477, "largest_force_left_eV_per_angstrom": 0.081, "dopants": {"P": {"effective_coordination_number": 3.96, "oxygen_bond_angstrom": 1.543, "share_of_its_oxygens_on_Si": 0.06, "share_of_its_oxygens_on_Hf": 0.69}, "U": {"effective_coordination_number": 3.98, "oxygen_bond_angstrom": 1.976, "share_of_its_oxygens_on_Si": 0.12, "share_of_its_oxygens_on_Hf": 0.31}}, "Si_O_Si_bridges": 46, "oxygens_on_one_Si": 4, "O_O_bonds": 0}, "structure_from_the_learned_potentials": {"cell_angstrom": [10.5, 10.5, 31.0], "elements": "O Si O Si O O O Si O O Si Si O O Si Si O Si O Si O O O O O O Si O O Si Si O Si O O O O O O O O O Si O Si Si Si Si O O O O O O O O Si Si O O O O Si Si O O Si O O O O Si O O Hf O Hf O O O O O O O Hf Hf O Hf O O O O O O O O O O O Hf O Hf O O O Hf Hf O Hf O Hf O O O O Hf O O O O O Hf Hf Hf O Hf O Hf O O O O O Hf Hf O Hf Hf Hf O Hf O Hf O P U O U O O O P U O O O O O O O O O P O O O O U O O O P O O", "tags": "100110101110011100010110001110011100100000011001011110001000101100111110121121111111111222122111222222212111222122212121222111112221211222211122111111111111111111111111111111", "positions_angstrom": [[5.617, 1.382, 12.481], [8.084, 5.656, 6.867], [2.458, 1.23, 8.063], [1.693, 0.986, 12.385], [4.352, 6.19, 10.18], [4.621, 7.228, 5.772], [2.418, 3.209, 10.081], [8.967, 0.831, 7.452], [3.745, 7.336, 12.385], [5.667, 8.291, 10.708], [2.882, 3.622, 11.571], [7.81, 8.662, 7.069], [7.625, 8.585, 8.702], [8.236, 6.862, 10.687], [2.268, 6.623, 12.438], [6.6, 9.215, 9.808], [8.011, 5.58, 8.496], [2.859, 3.557, 6.034], [8.404, 7.239, 6.54], [7.818, 6.803, 12.236], [5.014, 1.647, 7.51], [4.35, 2.758, 14.669], [9.442, 2.945, 12.806], [6.356, 9.006, 6.437], [0.539, 3.223, 8.232], [4.599, 8.04, 8.236], [5.795, 2.68, 11.474], [9.244, 4.483, 10.62], [6.198, 6.513, 12.415], [5.016, 5.669, 6.186], [3.93, 6.607, 8.662], [7.391, 10.078, 10.924], [1.224, 7.392, 9.542], [2.369, 5.04, 12.084], [9.648, 1.973, 6.503], [4.716, 5.544, 7.764], [1.178, 0.728, 10.825], [10.43, 6.488, 9.22], [6.643, 5.344, 6.102], [5.637, 10.237, 9.025], [2.336, 6.854, 8.42], [2.965, 3.714, 7.646], [6.07, 1.26, 8.657], [7.09, 3.536, 11.884], [4.976, 7.048, 11.42], [10.417, 3.417, 6.713], [4.815, 8.59, 6.706], [9.487, 1.569, 13.677], [9.85, 0.458, 8.746], [9.824, 9.592, 11.191], [8.46, 0.421, 13.144], [2.242, 2.506, 12.52], [1.514, 7.238, 11.126], [3.967, 4.629, 5.439], [7.546, 1.38, 8.01], [0.984, 8.976, 9.311], [8.476, 9.712, 12.063], [3.644, 0.997, 6.921], [3.87, 9.921, 6.491], [9.304, 4.615, 6.482], [4.5, 3.615, 11.636], [1.226, 3.705, 5.731], [9.036, 5.831, 9.718], [8.595, 4.087, 12.067], [8.76, 9.914, 6.664], [3.258, 1.998, 5.675], [0.194, 10.232, 9.969], [5.998, 5.357, 15.643], [5.949, 2.21, 9.944], [8.525, 5.504, 12.914], [2.934, 0.065, 12.826], [2.073, 2.758, 8.598], [1.301, 7.924, 21.789], [3.18, 9.135, 23.739], [8.456, 3.692, 19.46], [3.647, 1.941, 19.66], [1.428, 8.021, 24.024], [5.052, 5.411, 21.634], [1.594, 0.122, 21.068], [7.998, 7.745, 15.742], [1.078, 4.924, 18.506], [8.474, 2.233, 21.915], [7.051, 5.019, 20.187], [5.828, 9.285, 14.075], [3.33, 1.101, 21.527], [3.277, 6.461, 21.404], [5.665, 7.456, 19.512], [10.179, 0.108, 25.127], [8.427, 4.205, 25.553], [4.926, 4.205, 25.561], [3.815, 10.39, 15.495], [8.43, 1.4, 25.502], [1.43, 9.459, 25.551], [3.007, 7.839, 19.894], [4.914, 0.073, 21.416], [4.825, 7.818, 22.002], [10.178, 9.135, 23.738], [8.427, 9.457, 25.553], [4.928, 6.648, 25.504], [3.18, 5.355, 25.129], [10.175, 1.358, 23.543], [3.18, 0.104, 25.13], [1.425, 6.649, 25.496], [5.667, 8.276, 16.873], [1.424, 1.401, 25.5], [10.218, 1.274, 21.294], [10.216, 6.57, 21.474], [7.276, 9.572, 21.055], [6.678, 0.106, 25.13], [3.181, 3.885, 23.738], [8.426, 2.77, 24.027], [6.668, 2.538, 19.897], [6.674, 3.886, 23.74], [3.18, 1.358, 23.547], [4.929, 9.456, 25.557], [1.29, 4.001, 20.375], [6.673, 6.609, 23.548], [10.346, 2.54, 19.782], [6.676, 9.137, 23.737], [1.451, 2.532, 21.854], [10.178, 6.608, 23.543], [8.427, 8.021, 24.027], [6.677, 5.354, 25.131], [1.374, 9.006, 19.873], [4.932, 2.608, 21.871], [2.354, 6.657, 15.836], [3.231, 4.66, 20.152], [6.46, 6.87, 21.213], [1.431, 4.207, 25.553], [3.179, 6.608, 23.546], [4.932, 1.399, 25.506], [0.272, 9.49, 18.16], [8.429, 6.646, 25.497], [4.437, 8.562, 18.438], [5.197, 3.96, 20.25], [10.179, 3.883, 23.738], [4.928, 8.018, 24.028], [1.43, 2.77, 24.026], [10.179, 5.355, 25.126], [8.45, 0.749, 19.852], [6.642, 1.148, 21.351], [8.407, 7.346, 21.821], [4.927, 2.768, 24.03], [6.677, 1.36, 23.546], [8.442, 9.722, 20.068], [9.398, 8.886, 16.879], [3.637, 1.84, 17.241], [6.048, 7.365, 15.172], [9.053, 2.025, 15.196], [1.473, 5.425, 21.755], [0.325, 6.732, 16.923], [3.805, 0.939, 18.449], [4.694, 0.484, 14.063], [8.178, 8.274, 12.813], [1.663, 6.831, 13.903], [6.601, 2.026, 15.906], [8.29, 8.819, 18.853], [8.261, 0.324, 16.794], [9.848, 9.571, 20.759], [3.004, 7.801, 17.256], [2.787, 10.27, 18.691], [8.368, 2.77, 17.536], [8.036, 1.789, 16.414], [5.194, 4.095, 18.089], [9.116, 5.36, 18.233], [5.112, 0.129, 18.467], [3.103, 4.882, 16.156], [4.78, 3.625, 16.3], [4.159, 7.14, 14.937], [0.122, 7.074, 19.41], [0.457, 0.944, 13.458], [0.011, 5.977, 18.242], [10.33, 9.212, 15.361], [9.792, 4.755, 20.716]]}, "structure_after_r2SCAN": {"cell_angstrom": [10.5, 10.5, 31.0], "elements": "O Si O Si O O O Si O O Si Si O O Si Si O Si O Si O O O O O O Si O O Si Si O Si O O O O O O O O O Si O Si Si Si Si O O O O O O O O Si Si O O O O Si Si O O Si O O O O Si O O Hf O Hf O O O O O O O Hf Hf O Hf O O O O O O O O O O O Hf O Hf O O O Hf Hf O Hf O Hf O O O O Hf O O O O O Hf Hf Hf O Hf O Hf O O O O O Hf Hf O Hf Hf Hf O Hf O Hf O P U O U O O O P U O O O O O O O O O P O O O O U O O O P O O", "tags": "100110101110011100010110001110011100100000011001011110001000101100111110121121111111111222122111222222212111222122212121222111112221211222211122111111111111111111111111111111", "positions_angstrom": [[5.666, 1.236, 12.419], [8.084, 5.656, 6.867], [2.458, 1.23, 8.063], [1.644, 1.014, 12.354], [4.36, 6.175, 10.172], [4.621, 7.228, 5.772], [2.458, 3.201, 10.068], [8.967, 0.831, 7.452], [3.742, 7.364, 12.357], [5.669, 8.288, 10.703], [2.876, 3.594, 11.575], [7.81, 8.662, 7.069], [7.625, 8.585, 8.702], [8.235, 6.829, 10.672], [2.275, 6.62, 12.387], [6.597, 9.211, 9.797], [8.011, 5.58, 8.496], [2.859, 3.557, 6.034], [8.404, 7.239, 6.54], [7.829, 6.759, 12.216], [5.014, 1.647, 7.51], [4.165, 2.463, 14.465], [9.445, 2.888, 12.761], [6.356, 9.006, 6.437], [0.539, 3.223, 8.232], [4.599, 8.04, 8.236], [5.794, 2.588, 11.491], [9.23, 4.443, 10.595], [6.193, 6.466, 12.378], [5.016, 5.669, 6.186], [3.93, 6.607, 8.662], [7.403, 10.056, 10.903], [1.222, 7.396, 9.521], [2.455, 5.052, 12.046], [9.648, 1.973, 6.503], [4.716, 5.544, 7.764], [1.125, 0.753, 10.802], [10.43, 6.488, 9.22], [6.643, 5.344, 6.102], [5.637, 10.237, 9.025], [2.336, 6.854, 8.42], [2.965, 3.714, 7.646], [6.07, 1.26, 8.657], [7.076, 3.467, 11.901], [4.975, 7.045, 11.399], [10.417, 3.417, 6.713], [4.815, 8.59, 6.706], [9.466, 1.508, 13.623], [9.85, 0.458, 8.746], [9.831, 9.538, 11.164], [8.452, 0.358, 13.099], [2.075, 2.563, 12.492], [1.52, 7.232, 11.094], [3.967, 4.629, 5.439], [7.546, 1.38, 8.01], [0.984, 8.976, 9.311], [8.483, 9.651, 12.028], [3.644, 0.997, 6.921], [3.87, 9.921, 6.491], [9.304, 4.615, 6.482], [4.483, 3.486, 11.706], [1.226, 3.705, 5.731], [9.044, 5.808, 9.711], [8.58, 4.031, 12.04], [8.76, 9.914, 6.664], [3.258, 1.998, 5.675], [0.18, 10.223, 9.957], [5.8, 4.974, 15.404], [5.942, 2.21, 9.937], [8.506, 5.445, 12.889], [2.935, 0.126, 12.717], [2.073, 2.758, 8.598], [1.043, 7.634, 21.497], [2.919, 8.832, 23.451], [8.195, 3.331, 19.306], [3.408, 1.646, 19.378], [1.167, 7.718, 23.736], [4.781, 5.084, 21.398], [1.346, -0.171, 20.768], [7.801, 7.366, 15.498], [0.847, 4.635, 18.231], [8.229, 1.998, 21.572], [6.806, 4.676, 19.999], [5.767, 9.033, 13.937], [3.073, 0.8, 21.248], [3.034, 6.16, 21.138], [5.437, 7.086, 19.254], [9.918, -0.195, 24.839], [8.166, 3.902, 25.265], [4.665, 3.902, 25.272], [3.742, 10.032, 15.24], [8.169, 1.096, 25.214], [1.169, 9.156, 25.263], [2.782, 7.568, 19.646], [4.641, -0.247, 21.108], [4.58, 7.506, 21.714], [9.916, 8.832, 23.45], [8.166, 9.154, 25.265], [4.667, 6.345, 25.215], [2.918, 5.052, 24.841], [9.914, 1.055, 23.254], [2.919, -0.199, 24.842], [1.164, 6.346, 25.208], [5.499, 7.992, 16.677], [1.163, 1.098, 25.211], [9.988, 0.979, 21.014], [9.962, 6.275, 21.198], [7.041, 9.298, 20.771], [6.417, -0.197, 24.841], [2.92, 3.582, 23.45], [8.165, 2.467, 23.739], [6.376, 2.208, 19.634], [6.413, 3.583, 23.452], [2.919, 1.055, 23.259], [4.668, 9.153, 25.268], [1.049, 3.711, 20.109], [6.412, 6.306, 23.259], [10.126, 2.242, 19.506], [6.415, 8.834, 23.449], [1.201, 2.229, 21.572], [9.917, 6.304, 23.255], [8.166, 7.718, 23.739], [6.416, 5.051, 24.843], [1.144, 8.702, 19.601], [4.661, 2.286, 21.597], [2.121, 6.337, 15.713], [2.981, 4.365, 19.874], [6.222, 6.517, 20.977], [1.17, 3.904, 25.265], [2.918, 6.306, 23.257], [4.67, 1.096, 25.217], [0.065, 9.198, 17.877], [8.168, 6.343, 25.209], [4.247, 8.263, 18.244], [4.927, 3.657, 20.001], [9.918, 3.58, 23.45], [4.667, 7.715, 23.74], [1.169, 2.466, 23.738], [9.918, 5.052, 24.838], [8.238, 0.461, 19.559], [6.365, 0.834, 21.082], [8.155, 7.056, 21.537], [4.666, 2.465, 23.742], [6.416, 1.057, 23.257], [8.21, 9.445, 19.796], [9.168, 8.572, 16.658], [3.501, 1.512, 16.963], [5.871, 7.044, 15.001], [8.945, 1.924, 15.119], [1.222, 5.141, 21.473], [0.066, 6.419, 16.662], [3.615, 0.63, 18.192], [4.714, 0.26, 13.941], [8.195, 8.224, 12.78], [1.571, 6.786, 13.81], [6.433, 1.691, 15.618], [8.048, 8.541, 18.57], [8.124, 0.042, 16.503], [9.604, 9.26, 20.48], [2.812, 7.488, 17.067], [2.584, 9.978, 18.403], [8.05, 2.452, 17.384], [7.854, 1.518, 16.206], [4.973, 3.86, 17.863], [8.868, 5.023, 17.988], [4.924, -0.173, 18.245], [2.9, 4.555, 15.933], [4.598, 3.333, 16.09], [4.019, 6.805, 14.839], [-0.142, 6.779, 19.125], [0.442, 0.882, 13.457], [-0.254, 5.653, 17.986], [10.095, 8.885, 15.152], [9.555, 4.46, 20.466]]}, "run_times": ["melt and quench of 2 cells with the learned potential PET-MAD, 64 runs (174 atoms): 2,369 to 5,615 s each on 4 vCPUs (AMD EPYC, Intel Xeon).", "r²SCAN relaxation, 128 runs (174 atoms): 483 to 8,116 s each on 16 vCPUs (AMD EPYC, Intel Xeon).", "HSE06 single point, 4 runs (174 atoms): 619 to 844 s each on 16 vCPUs (AMD EPYC)."]}